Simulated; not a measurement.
{"formula": "Ba2PtO4", "space_group": "I4_1/acd", "property": "spin–orbit splittings at the band edges", "method": {"name": "r²SCAN with spin–orbit coupling", "program": "dft", "known_error": "In our tests on 11 semiconductors with no atom heavier than tellurium, r²SCAN's split-off energies were typically 5% under the measured ones (in Carrier and Wei, arXiv:cond-mat/0403409), while its gaps are usually too narrow, and its spin splittings have had only one test against measurement (Sakano et al., arXiv:1205.3005)."}, "notes": ["The bands, and so the gap, were made self-consistent with spin–orbit coupling, with no atom moved.", "The crystal has an inversion, which with time reversal keeps every level twofold, so no band's spins are split.", "Coordinates of k are in the reciprocal axes of the conventional cell.", "The remaining notes are on the crystal's structure and ground state.", "The ground state's two gaps alone don't show whether spin–orbit coupling has inverted the bands."], "caution": "Some of these results are doubtful; see the notes after them.", "values": {"r²SCAN_gap_without_the_coupling_eV": 0.21, "r²SCAN_gap_with_the_coupling_eV": 0.37, "valence_top_at": "Γ", "conduction_bottom_at": "near k = (0.08, 0.06, 0.92)", "valence_spin_splitting_meV": 0, "valence_spin_splitting_coefficient_α_eV_Å": 0, "conduction_spin_splitting_meV": 0, "conduction_spin_splitting_coefficient_α_eV_Å": 0}, "structure": {"origin_choice": 2, "cell": {"a": 5.681, "c": 27.243}, "sites": [["Ba", "16d", 0, 0.25, 0.0509], ["Pt", "8a", 0, 0.25, 0.375], ["O", "16d", 0, 0.25, 0.2988], ["O", "16f", 0.2029, 0.4529, 0.125]], "relaxed_in": "r²SCAN", "starting_structure": "a calculated one from the Alexandria database"}, "ground_state": {"method": "r²SCAN", "program": "dft", "energy_above_hull_meV_per_atom": 42, "magnetic_order": "none"}, "notes_on_the_results": {"notes": ["In so narrow a gap the coupling may have inverted the bands, which this calculation doesn't check.", "Without the coupling, neither edge is a threefold level that lies clear of the other bands, so no split-off energy is given.", "The remaining notes are on the crystal's structure and ground state.", "In r²SCAN, a gap as narrow as this crystal's is often half the real one, or less."]}, "run_times": {"this_property": ["r²SCAN+SOC single point with band energies (28 atoms, 49 k-points, with a search for the band edges over many further k-points): 46 s on 16 vCPUs (Intel Xeon)."]}}